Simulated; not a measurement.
{"formula": "Li2NpN2", "space_group": "P-3m1", "property": "Bader charges", "method": {"name": "r²SCAN, with Bader's analysis of the density", "program": "our DFT code", "known_error": "In our tests on over 100 crystals, our DFT code's and VASP's mean charges of an element differed by 0.01 e in the median, and by about 0.3 e at most, in perchlorates, where our DFT code's match a calculation with all the electrons."}, "notes": ["A Bader charge is not an oxidation state: in a salt it's usually smaller, and in an alloy it also counts how the atoms share the space.", "Our own script averages the atoms' charges, and gives any maximum of the density on a bond between two like atoms of a non-metal or metalloid to those atoms.", "The values leave out spin–orbit coupling.", "The remaining notes are on the crystal's structure and ground state.", "A partly filled 5f shell has several states in r²SCAN, and a calculation can end in one that is up to 0.1 eV per atom above the lowest, with another gap and another ranking of the magnetic orders.", "The ground state's moments on neptunium are the spins alone, without the orbital moments that spin–orbit coupling brings. The real moments on neptunium, and their order, may be quite different, or they may vanish.", "r²SCAN puts the filled 5f levels of neptunium too high and the empty ones too low, so the real gap may be much wider than r²SCAN's.", "With spin–orbit coupling a gap in r²SCAN is usually too narrow, so it needn't be nearer the real one than the gap without.", "r²SCAN can choose the wrong magnetic order, or give one to a crystal that really has none."], "caution": "The crystal's structure or ground state is in some doubt; see the notes after the results.", "structure": {"cell": {"a": 3.5, "c": 5.503}, "sites": [["Li", "2d", "1/3", "2/3", 0.3944], ["Np", "1a", 0, 0, 0], ["N", "2d", "1/3", "2/3", 0.772]], "relaxed_in": "r²SCAN", "starting_structure": "a calculated one, made by putting other elements into a structure from the Materials Project or the Crystallography Open Database and relaxing it with the learned potential PET-OMat"}, "values": {"mean_charges_e": {"Li": 0.85, "Np": 2.02, "N": -1.87}, "mean_basin_volumes_Å3": {"Li": 3.2, "Np": 17.1, "N": 17.5}}, "ground_state": {"method": "r²SCAN", "program": "our DFT code", "energy_above_hull_meV_per_atom": 0, "magnetic_order": "antiferromagnetic", "kind_of_order_is_decided_in_this_method": false}, "notes_on_the_results": {"notes": ["The remaining notes are on the crystal's structure and ground state.", "The magnetic order is undecided, since the lowest states are too close to rank with confidence.", "The gap depends on the order: in r²SCAN and on the same k-points, another state, with a net moment of 3.0 μB per formula unit, has a gap that is 0.25 eV narrower."]}, "run_times": {"this_property": ["Our DFT code, r²SCAN single point with Bader charges (10 atoms, 576 k-points, spin-polarised): 47 s on 4 vCPUs (Intel Xeon)."]}}